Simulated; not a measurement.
{"formula": "Zn", "space_group": "P6_3/mmc", "property": "surface energy and work function", "of": {"face": "(1 0 -1 1)", "termination": "Zn, with Zn at 0.34 Å beneath it as cut"}, "method": {"name": "r²SCAN on a slab", "program": "dft", "known_error": "In our r²SCAN tests, work functions were 0.2 eV too low on average and up to 0.7 (37 faces of 16 crystals), and five elements' mean surface energies within 21% of measurement; compounds' are untested."}, "notes": ["The surface stress is rough: in our test on one face of a metal, it went from 0.8 to 1.9 N/m with the mesh and the thickness.", "The cut breaks 50.1 Zn–Zn (2.62 to 2.84 Å) bonds per nm², for the two new faces together.", "The slab is bare and stoichiometric. A learned potential (PET-OMat) chose its cut and starting positions, from which r²SCAN relaxed it. A reconstruction may have been missed, and no other thickness was tried."], "caution": "The crystal's structure or ground state is in some doubt; see the notes after the results.", "structure": {"cell": {"a": 2.623, "c": 4.813}, "sites": [["Zn", "2c", "1/3", "2/3", 0.25]], "relaxed_in": "r²SCAN", "starting_structure": "a measured one from the Crystallography Open Database", "slab": {"atoms": 16, "thickness_A": 16.4, "surface_cell": {"a": 2.62, "b": 5.48, "gamma": 76.2}}}, "values": {"surface_energy_J_per_m2": 0.94, "work_function_eV": 4.37, "tensile_surface_stress_averaged_over_directions_N_per_m": 2.3, "outer_atoms_move_out_from_slab_middle_A": {"Zn": 0.11}}, "measured": ["The measured work function is 4.4 eV, on the (0001) face, by photoemission, on a single crystal (Himpsel et al., Physical Review B, 1980).", "A measured value depends on the face, and on how clean and flat the surface was.", "Measured on Zn (P63/mmc): mean surface energy 0.83 J/m² (at melting point).", "Measured on Zn (hcp, P63/mmc): mean surface energy 0.8 J/m².", "Measured on Zn (P63/mmc): work function 4.307 eV (photoelectric).", "Measured on Zn (P63/mmc): work function 4.3 eV (approximate value, photoelectric).", "Measured on Zn (P63/mmc): work function 4.26 eV."], "ground_state": {"method": "r²SCAN", "program": "dft", "energy_above_hull_meV_per_atom": 0, "magnetic_order": "none"}, "notes_on_the_results": {"notes": ["The remaining notes are on the crystal's structure and ground state.", "Its volume ends 6% smaller than in the measured structure from which it began, which is beyond the usual error."]}, "run_times": {"this_property": ["The learned potential PET-OMat, first guess at the structure, which DFT may not use (2 atoms): 7 s on 4 vCPUs (Intel Xeon).", "The learned potential PET-OMat, screening and relaxations of candidate slabs, 3 runs (at most 112 atoms): from 32 s (1 face) to 1.7 min (12 faces) on 16 vCPUs, summing to 2.8 min.", "r²SCAN relaxation in a fixed cell (6 atoms, 196 k-points, cell with vacuum, 4 steps): 6 s on 4 vCPUs (AMD EPYC).", "r²SCAN relaxation in a fixed cell, 2 runs (cell with vacuum, 6 steps): 18 s (14 atoms, 112 k-points) and 21 s (16 atoms, 98 k-points) on 16 vCPUs (AMD EPYC).", "r²SCAN single point, 4 runs: from 6 s (2 atoms, 6,174 k-points) to 21 s (2 atoms, 6,720 k-points) on 4 vCPUs (AMD EPYC), summing to 49 s.", "r²SCAN single point, 2 runs (cell with vacuum): 11 s (14 atoms, 252 k-points) and 20 s (16 atoms, 210 k-points) on 16 vCPUs (AMD EPYC).", "Together these used 67 vCPU-minutes.", "These runs were for 3 cuts of its faces together."]}}